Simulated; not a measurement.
{"formula": "Na2Mg2BiAs", "space_group": "P4mm", "property": "refractive index and optical absorption", "method": {"name": "r²SCAN with spin–orbit coupling, by independent particles, with the shift that would give HSE06's gap without the coupling, and without excitons, local fields or phonons", "program": "dft", "known_error": "In our tests it missed 15 measured gaps of compounds of Tl, Pb or Bi by 0.4 eV on average, mostly too low, and eight refractive indices were 4% too high."}, "notes": ["Each transition is smeared by 0.1 eV, which limits how well an onset is placed.", "The remaining notes are on the crystal's structure and ground state.", "The ground state's two gaps alone don't show whether spin–orbit coupling has inverted the bands.", "Without spin–orbit coupling, the gap in r²SCAN+rVV10 of a compound of Pb, Bi or Po can be far wider than the real one, as it is in PbTe and Bi₂Te₃.", "With spin–orbit coupling a gap in r²SCAN+rVV10 is usually too narrow, unless the bands are inverted, so it needn't be nearer the real one than the gap without."], "caution": "Some of these results are doubtful; see the notes after them.", "structure": {"cell": {"a": 4.534, "c": 7.442}, "sites": [["Na", "1a", 0, 0, 0], ["Na", "1b", 0.5, 0.5, 0.2748], ["Mg", "2c", 0.5, 0, 0.6623], ["Bi", "1a", 0, 0, 0.4175], ["As", "1b", 0.5, 0.5, 0.8653]], "relaxed_in": "r²SCAN+rVV10", "starting_structure": "a calculated one from the Open Quantum Materials Database"}, "values": {"refractive_index_at_long_wavelengths": 3.03, "electronic_permittivity": 9.18, "refractive_index_at_589_nm": 3.53, "refractive_index_at_589_nm_by_polarisation": {"across c": 3.59, "along c": 3.41}, "birefringence_at_long_wavelengths": 0.102, "birefringence_at_589_nm": 0.184, "abbe_number": null, "onset_of_direct_absorption_at_1_per_μm_eV": 0.99, "onset_above_band_gap_eV": 0.5, "onset_of_direct_absorption_at_10_per_μm_eV": 2.17, "direct_absorption_at_589_nm_per_μm": 8.7, "efficiency_of_an_ideal_solar_cell_0.5_μm_thick_by_direct_absorption_percent": 11.3}, "ground_state": {"method": "r²SCAN+rVV10", "program": "dft", "energy_above_hull_meV_per_atom": 26, "magnetic_order": "none"}, "notes_on_the_results": {"notes": ["Every transition is moved up by 0.03 eV, which without the coupling would make the least direct gap 0.92 eV, as in HSE06. The coupling narrows r²SCAN's least direct gap by 0.41 eV, to 0.48 eV, which the shift makes 0.51 eV. It narrows r²SCAN's band gap by 0.38 eV, and the same change turns the 0.88 eV in HSE06 into 0.49 eV.", "Direct absorption that is under 1 per μm, but can still matter in a thick piece, begins at the least direct gap of 0.51 eV.", "Some polarisation reaches 1 per μm at 0.76 eV, and at 1.05 eV all of them do, a spread of 0.29 eV. By axis, it is first reached at 0.76 eV across c and 1.05 eV along c.", "Up to 8 eV, the mean ε₂, smoothed by 0.1 eV, has a peak of 16 at 3.5 eV.", "Light of 589 nm lies above the direct gap, so the index there is the real part of a complex one, which we haven't tested and which can change fast with the wavelength. The mean index rises by 0.2986 from 656 to 486 nm, for an Abbe number of 8.5, which doesn't count, since the crystal absorbs at or near those wavelengths.", "Sunlight (AM1.5G) offers 66.8 mA/cm² above the band gap of 0.49 eV, of which a film 500 nm thick on a mirror, with no reflection at its front, absorbs 53.1. With only the radiative loss of a perfect absorber with that gap, a film's efficiency would be 11.3%.", "Without the coupling, by the same functional and shift, absorption would reach 1 per μm at 1.06 eV, which is 0.18 eV above its band gap of 0.88 eV; the spread between polarisations would be 0.52 eV; at 589 nm the absorption would be 6.1 per μm and the index 3.52; a film's efficiency would be 23.2%.", "The coupling could be strong enough here to have inverted the bands, which this crystal's symmetry wouldn't show. If it has, this isn't an ordinary insulator's spectrum."]}, "run_times": {"this_property": ["r²SCAN single point, 2 runs (6 atoms): 9 s (75 k-points) and 14 s (256 k-points) on 4 vCPUs (Intel Xeon).", "r²SCAN single point with band energies, 3 runs (6 atoms, 150 k-points): from 9 s (bands at 7 k-points) to 12 s (bands at 98 k-points) on 4 vCPUs (Intel Xeon), summing to 31 s.", "HSE06 single point with band energies (6 atoms, 108 k-points, bands at 3 k-points): 12 s on 16 vCPUs (Intel Xeon).", "r²SCAN+SOC single point with band energies (6 atoms, 100 k-points, with a search for the band edges over many further k-points): 10 s on 16 vCPUs (Intel Xeon).", "r²SCAN+SOC ground state and band symmetries (6 atoms, 144 k-points): 30 s on 16 vCPUs (Intel Xeon).", "r²SCAN+SOC single point with independent-particle optics (6 atoms, 216 k-points, 13,824-point k-mesh for the optics, 126 bands): 7.3 min on 16 vCPUs (Intel Xeon).", "r²SCAN single point with independent-particle optics (6 atoms, 216 k-points, 13,824-point k-mesh for the optics, 63 bands): 67 s on 16 vCPUs (Intel Xeon).", "r²SCAN single point with independent-particle optics (6 atoms, 192 k-points, 48-point k-mesh for the optics, 63 bands, k·p interpolation between the k-points): 35 s on 4 vCPUs (Intel Xeon).", "Together these used 2.6 vCPU-hours."]}}